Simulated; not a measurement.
{"material": "amorphous Hf₇₃Al₂₇ oxide", "family": "amorphous high-κ oxides", "design": {"base": "Hf", "second": "Al", "second_percent": 27, "third": null, "third_percent": 0, "fourth": null, "fourth_percent": 0, "nitrogen": 0}, "nominal_atomic_percent": {"Al": 9.42, "Hf": 25.48, "O": 65.1}, "method": "One cell of this glass, which learned potentials quenched from the melt and DFT then relaxed. One cell's values scatter about the glass's. Springs kept the hot anions from pairing. So fast a quench leaves more disorder than a real glass has, and the composition may really crystallise or unmix. VASP then calculated the cells in r²SCAN+rVV10 at one k-point, without spin. A learned potential proposes how the ions follow a strain or a field, and directions in which it slides are pinned. That can leave one cell's modulus a fifth too high. The moduli are Voigt's averages, an upper bound. Neighbours are counted within 1.32 times the cation's usual distance to its three nearest anions, and their means are over the cations. The mean bond length averages each kind of bond's median. The formation energy is from the elements' crystals and molecules, with no correction. The electrons' responses are plain r²SCAN's. The spectrum is of independent electrons on a finer mesh, with the empty bands raised by HSE06's shift. Tauc's line is fitted where α is 30,000 to 200,000 per cm, and no gap is given where it ends well below the cells' lowest transitions. The index is at 633 nm, from ε∞ in a finite field, with that spectrum's dispersion.", "check_against_measurements": {"summary": "Against measurements on dense films and bulk glasses of oxides and oxynitrides, this method's mean error, and its root-mean-square error in a change, were: density 1% low and 5% (45 cases); Young's modulus 18% low and 21% (29 cases); index 1% high and 3% (34 cases); dielectric constant κ 3% low and 37% (76 cases); Tauc gap 13% low and 23% (31 cases, and 1 with no value). Over amorphous materials of all sorts, they were 1% high and 2% for 50 bond lengths, and 1% high and 13% for 53 coordination numbers. No formation energy or thermal conductivity was compared.", "properties": {"density": {"bar": "met", "least_change_taken_as_resolved": "12%"}, "Young's modulus": {"bar": "missed, with an error in a change of 21% (23% among films), against a bar of 11% and 64% for predicting no change", "least_change_taken_as_resolved": "26%"}, "refractive index": {"bar": "missed, with an error in a change of 4.1% among films, against a bar of 3.5% and 19% for predicting no change", "least_change_taken_as_resolved": "7%"}, "dielectric constant κ": {"bar": "missed, with an error in a change of 37% (45% among films), against a bar of 15% and 90% for predicting no change", "least_change_taken_as_resolved": "57%"}, "Tauc gap": {"bar": "missed, with an error in a change of 23%, against a bar of 9% and 39% for predicting no change", "least_change_taken_as_resolved": "26%"}, "mean bond length": {"bar": "missed, with an error in a change of 2.7% among films, against a bar of 2% and 22% for predicting no change", "least_change_taken_as_resolved": "4%"}, "mean coordination number": {"bar": "missed, with an error in a change of 13% (15% among films), against a bar of 10% and 69% for predicting no change", "least_change_taken_as_resolved": "17%"}}}, "atoms_in_the_cell": {"Al": 10, "Hf": 26, "O": 67}, "density_g_per_cm3": 8.21, "youngs_modulus_gpa": 139.558, "mean_coordination": 5.972, "mean_bond_length_angstrom": 2.045, "formation_energy_ev_per_atom": -3.587, "static_dielectric_constant": 17.192, "refractive_index": 2.016, "tauc_gap_ev": 5.592, "bulk_modulus_gpa": 113.108, "shear_modulus_gpa": 53.91, "electronic_dielectric_constant": 3.956, "hse06_gap_between_levels_at_gamma_ev": 5.22, "failures": [], "structure_from_the_learned_potential": {"cubic_cell_side_angstrom": 10.676, "positions_angstrom": {"Al": [[6.09, 9.998, 3.763], [7.953, 1.309, 4.527], [0.876, 4.346, 7.483], [0.926, 6.719, 5.167], [7.555, 10.49, 9.807], [4.412, 1.458, 4.426], [4.81, 5.264, 6.893], [10.206, 6.266, 9.321], [6.427, 7.755, 5.747], [8.975, 0.675, 1.967]], "Hf": [[5.219, 3.556, 9.356], [1.186, 1.155, 10.11], [1.09, 2.939, 1.98], [6.403, 6.979, 2.342], [4.115, 4.757, 1.68], [3.911, 7.116, 4.619], [8.887, 2.752, 10.275], [3.026, 1.348, 7.031], [6.554, 2.623, 2.078], [6.733, 7.257, 9.36], [3.012, 9.92, 2.03], [1.495, 8.947, 7.203], [9.673, 3.456, 5.233], [5.984, 10.523, 7.222], [0.82, 0.589, 4.455], [4.023, 9.466, 9.711], [9.132, 8.408, 3.63], [3.036, 6.273, 9.506], [9.757, 1.144, 7.529], [1.476, 6.994, 2.218], [10.189, 8.891, 0.102], [9.063, 5.42, 1.315], [2.324, 3.97, 4.844], [6.469, 4.431, 4.635], [7.899, 4.569, 7.647], [9.059, 8.352, 7.303]], "O": [[4.797, 7.54, 9.538], [2.389, 7.543, 5.94], [2.178, 5.944, 3.938], [4.222, 2.132, 8.518], [10.506, 8.03, 8.887], [7.039, 8.772, 2.911], [6.088, 4.033, 6.621], [0.596, 3.152, 3.988], [8.139, 3.588, 1.288], [7.219, 0.811, 2.846], [5.234, 8.785, 4.846], [10.234, 9.957, 7.102], [9.307, 9.605, 1.829], [2.058, 10.377, 5.87], [5.195, 2.879, 0.675], [9.534, 1.124, 3.671], [8.423, 2.034, 6.135], [5.458, 2.705, 3.838], [6.848, 8.549, 7.408], [5.023, 6.931, 6.521], [1.607, 0.539, 8.259], [4.488, 9.1, 1.016], [8.238, 4.951, 5.649], [4.505, 5.107, 10.477], [10.421, 2.311, 9.066], [2.703, 8.349, 3.269], [4.91, 1.147, 6.085], [0.177, 1.775, 5.995], [6.222, 6.46, 4.407], [8.611, 6.491, 8.23], [2.883, 3.64, 2.777], [4.543, 0.15, 3.262], [1.937, 2.829, 0.203], [2.48, 8.205, 8.903], [4.049, 10.082, 7.701], [7.285, 3.05, 9.028], [2.716, 10.669, 0.061], [9.83, 3.882, 7.323], [8.133, 8.81, 9.885], [10.222, 1.804, 1.086], [10.226, 10.608, 9.89], [1.692, 0.843, 2.614], [0.128, 4.724, 1.906], [2.821, 1.956, 4.912], [7.164, 6.531, 0.5], [1.265, 8.752, 1.208], [4.409, 6.561, 2.561], [0.009, 7.582, 6.42], [8.359, 6.526, 2.807], [3.747, 4.918, 8.195], [0.711, 5.024, 5.781], [9.292, 4.754, 9.942], [4.151, 4.934, 5.209], [7.868, 1.039, 0.39], [7.905, 0.374, 8.135], [10.54, 9.562, 4.353], [6.3, 5.442, 8.599], [7.944, 3.141, 3.929], [8.21, 8.027, 5.414], [10.241, 6.831, 0.428], [2.156, 3.287, 6.916], [10.667, 7.069, 3.635], [5.867, 10.306, 9.394], [7.001, 10.634, 5.217], [1.089, 5.544, 8.758], [6.07, 4.692, 2.494], [2.453, 5.975, 0.781]]}}, "structure_relaxed_by_dft": {"cubic_cell_side_angstrom": 10.656, "positions_angstrom": {"Al": [[6.076, 9.985, 3.754], [7.938, 1.303, 4.538], [0.875, 4.318, 7.487], [0.906, 6.694, 5.15], [7.552, 10.473, 9.801], [4.388, 1.461, 4.393], [4.825, 5.256, 6.91], [10.186, 6.262, 9.292], [6.406, 7.755, 5.727], [8.968, 0.672, 1.97]], "Hf": [[5.212, 3.54, 9.331], [1.197, 1.179, 10.116], [1.087, 2.965, 1.986], [6.362, 6.979, 2.318], [4.117, 4.717, 1.664], [3.899, 7.1, 4.611], [8.876, 2.758, 10.26], [3.01, 1.327, 7.004], [6.558, 2.615, 2.076], [6.721, 7.256, 9.325], [2.994, 9.889, 2.026], [1.469, 8.891, 7.194], [9.65, 3.444, 5.228], [5.975, 10.539, 7.225], [0.816, 0.593, 4.451], [4.018, 9.439, 9.696], [9.104, 8.388, 3.615], [3.041, 6.248, 9.494], [9.788, 1.126, 7.551], [1.467, 6.95, 2.209], [10.189, 8.885, 0.087], [9.026, 5.431, 1.304], [2.324, 3.963, 4.849], [6.439, 4.435, 4.618], [7.884, 4.557, 7.624], [9.022, 8.347, 7.279]], "O": [[4.784, 7.514, 9.523], [2.368, 7.506, 5.937], [2.159, 5.922, 3.937], [4.249, 2.09, 8.489], [10.509, 8.026, 8.845], [7.024, 8.762, 2.902], [6.082, 4.008, 6.608], [0.59, 3.139, 3.982], [8.155, 3.581, 1.304], [7.21, 0.801, 2.855], [5.206, 8.774, 4.821], [10.218, 9.927, 7.072], [9.295, 9.585, 1.811], [2.04, 10.344, 5.877], [5.188, 2.873, 0.675], [9.519, 1.128, 3.671], [8.428, 2.019, 6.139], [5.425, 2.714, 3.81], [6.823, 8.552, 7.391], [5.021, 6.919, 6.511], [1.569, 0.577, 8.245], [4.479, 9.043, 1.028], [8.214, 4.949, 5.63], [4.528, 5.107, 10.455], [10.431, 2.356, 9.066], [2.689, 8.32, 3.265], [4.891, 1.137, 6.045], [0.193, 1.777, 5.998], [6.195, 6.466, 4.387], [8.59, 6.492, 8.219], [2.873, 3.631, 2.789], [4.533, 0.151, 3.239], [1.967, 2.855, 0.213], [2.477, 8.185, 8.892], [4.041, 10.075, 7.697], [7.268, 3.05, 9.021], [2.712, 10.642, 0.06], [9.803, 3.884, 7.313], [8.141, 8.794, 9.845], [10.221, 1.801, 1.085], [10.202, 10.612, 9.841], [1.688, 0.842, 2.6], [0.134, 4.756, 1.908], [2.797, 1.935, 4.894], [7.155, 6.523, 0.482], [1.271, 8.72, 1.199], [4.384, 6.521, 2.565], [10.633, 7.549, 6.39], [8.317, 6.512, 2.803], [3.741, 4.887, 8.19], [0.713, 5.002, 5.781], [9.262, 4.754, 9.913], [4.152, 4.916, 5.216], [7.855, 1.047, 0.408], [7.905, 0.397, 8.14], [10.518, 9.537, 4.335], [6.271, 5.443, 8.549], [7.911, 3.123, 3.931], [8.18, 8.025, 5.396], [10.207, 6.833, 0.41], [2.161, 3.274, 6.909], [10.639, 7.056, 3.619], [5.867, 10.262, 9.395], [6.988, 10.607, 5.222], [1.084, 5.537, 8.74], [6.078, 4.689, 2.476], [2.453, 5.938, 0.775]]}}, "run_times": ["melt and quench on the learned potential PET-MAD-S 1.6, 6 runs (98 to 103 atoms): 4,710 to 4,910 s each on 4 vCPUs (AMD EPYC).", "r²SCAN+rVV10 relaxation in VASP, 6 runs (98 to 103 atoms): 224 to 498 s each on 16 vCPUs (AMD EPYC, Intel Xeon).", "r²SCAN response to a field in VASP, 4 runs (98 to 103 atoms): 670 to 1,364 s each on 16 vCPUs (AMD EPYC, Intel Xeon).", "r²SCAN+rVV10 force constants in VASP, 4 runs (98 to 103 atoms): 366 to 830 s each on 16 vCPUs (AMD EPYC).", "r²SCAN+rVV10 elastic constants in VASP, 6 runs (98 to 103 atoms): 756 to 1,774 s each on 16 vCPUs (AMD EPYC, Intel Xeon).", "HSE06 levels in VASP, 4 runs (98 to 103 atoms): 146 to 325 s each on 16 vCPUs (AMD EPYC, Intel Xeon).", "r²SCAN optical spectrum in VASP, 4 runs (98 to 103 atoms): 541 to 836 s each on 16 vCPUs (AMD EPYC, Intel Xeon)."]}